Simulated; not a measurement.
{"formula": "Rb2SnBr2Cl4", "space_group": "I4/mmm", "property": "electric field gradients and quadrupole couplings", "method": {"name": "r²SCAN+rVV10", "program": "dft", "known_error": "In our tests on 74 crystals, 83 quadrupole couplings of various elements lay typically 10% from the measured ones, and within 25% four times in five, though small ones can be far off."}, "notes": ["The gradients are for atoms at rest. Vzz is the tensor's principal value of largest size. A coupling is the size of eQVzz/h, for the isotope's tabulated quadrupole moment Q (Stone, IAEA, INDC(NDS)-0833, 2021).", "Spin–orbit coupling is left out, which can move the gradients at and beside Sn. In our tests it moved some heavy elements' by next to nothing, and Bi's in Bi₂Se₃ by over half.", "The remaining notes are on the crystal's structure and ground state.", "The gap of a halide in r²SCAN+rVV10 is typically 25 to 35% too narrow, by our tests."], "values": {"sites": {"Rb": {"Vzz_1e21_V_per_m2": 0.48, "asymmetry": 0.0, "isotope": "87Rb", "quadrupole_coupling_size_MHz": 1.56, "highest_NQR_line_MHz": 0.782}, "Sn": {"Vzz_1e21_V_per_m2": -0.62, "asymmetry": 0.0}, "Br": {"Vzz_1e21_V_per_m2": 35.0, "asymmetry": 0.0, "isotope": "79Br", "quadrupole_coupling_size_MHz": 261, "highest_NQR_line_MHz": 131}, "Cl": {"Vzz_1e21_V_per_m2": 15.9, "asymmetry": 0.02, "Vzz_axis": "at right angles to c (towards a neighbouring Sn)", "isotope": "35Cl", "quadrupole_coupling_size_MHz": 31.5, "highest_NQR_line_MHz": 15.7}}}, "structure": {"cell": {"a": 7.228, "c": 10.226}, "sites": [["Rb", "4d", 0, 0.5, 0.25], ["Sn", "2a", 0, 0, 0], ["Br", "4e", 0, 0, 0.2538], ["Cl", "8h", 0.2399, 0.2399, 0]], "relaxed_in": "r²SCAN+rVV10", "starting_structure": "a calculated one from the Alexandria database"}, "ground_state": {"method": "r²SCAN+rVV10", "program": "dft", "energy_above_hull_meV_per_atom": 5, "magnetic_order": "none"}, "notes_on_the_results": {"notes": ["Among the atoms of Cl, Vzz lies along 2 different directions.", "By Löwdin's projections, Cl's p orbital along the axis of Vzz holds 1.63 electrons, and the two across it 1.94 each on average. These counts move charge from anions to cations, so they compare only between sites with like neighbours, and to about 0.03 electron. In our tests such counts followed large changes of a gradient, but not always those of about 10%."]}, "run_times": {"this_property": ["r²SCAN+rVV10 single point with electric field gradients (9 atoms, 5×5×5 k-mesh): 19 s on 4 vCPUs (Intel Xeon).", "r²SCAN+rVV10 single point (9 atoms, 5×5×5 k-mesh): 24 s on 4 vCPUs (Intel Xeon).", "Together these used 2.9 vCPU-minutes."]}}